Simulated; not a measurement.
{"formula": "Pb2MnI6", "space_group": "P-31m", "property": "relaxed structure and formation energy", "method": {"name": "r²SCAN+U+rVV10 (U = 1.7 eV on Mn)", "program": "dft", "known_error": "On oxides and halides with a U in our tests, it missed measured formation enthalpies by 0.03 eV per atom and volumes by 2% on average. Its competing phases and elements may have used any of our builds. Put on one zero, their energies agreed within 0.13 meV per atom in nine of ten, but about one magnetic run in fifty ended in another state."}, "notes": ["A learned potential took the relaxation's first steps, and DFT finished it. No distortion of lower symmetry was looked for, except any that an order of spins or orbitals brings, so the crystal may be unstable against one.", "The values with spin–orbit coupling rest on a further run, with no atom moved and the spins started along c. All the others leave it out. In our tests on four compounds of Pb, formation energies lay 0.12 eV per atom below measured enthalpies on average without the coupling, and 0.03 below with it.", "The hull is built from a list of measured and predicted phases of these elements, in the same method. Most of those were relaxed by a learned potential and then loosely by DFT, which in a few left the potential's cell as it was.", "The energies of the metals with a U, and of O₂, F₂ and Cl₂, each have a shift that is fitted to measured formation enthalpies.", "The formation energy is relative to fcc Pb, Mn's fitted energy and solid I₂.", "Our list of phases has no other structure of this formula, so none was compared.", "Its gap is called direct or indirect in the zone of the magnetic cell, which is twice as large as the crystal's primitive cell and folds its bands.", "In our tests on five chlorides and bromides, the gap in r²SCAN with a U was up to 1.5 eV too narrow.", "With spin–orbit coupling a gap in r²SCAN+U+rVV10 is usually too narrow, so it needn't be nearer the real one than the gap without.", "r²SCAN+U+rVV10 can choose the wrong magnetic order, or give one to a crystal that really has none."], "caution": "Some of these results are doubtful; see the notes after them.", "values": {"formation_energy_eV_per_atom": -0.758, "energy_above_hull_meV_per_atom": 13, "band_gap_eV": 2.87, "gap_is_direct": true, "least_direct_gap_eV": 2.87, "density_g_per_cm3": 5.67, "volume_Å3_per_atom": 40.07, "magnetic_order": "antiferromagnetic", "kind_of_order_is_decided_in_this_method": false, "net_moment_μB_per_formula_unit": 0.0, "formation_energy_with_spin_orbit_eV_per_atom": -0.694, "band_gap_with_spin_orbit_eV": 2.17, "dimensions_of_bonding": 2, "is_polar": false, "nearest_neighbours_Å": {"Mn–I": 2.95, "Pb–I": 3.22}, "neighbours": {"Pb": "6 I at 3.22 Å [PbI₆ octahedron, angles 83 to 93°]", "Mn": "6 I at 2.95 Å [MnI₆ octahedron]", "I": "1 Mn at 2.95 Å and 2 Pb at 3.22 Å"}, "lowest_mixture_of_other_formulas": [{"formula": "PbI2", "space_group": "P6_3mc", "share_of_atoms": 0.667, "formation_energy_eV_per_atom": -0.732, "structure_is_from": "the Materials Project"}, {"formula": "MnI2", "space_group": "P-3m1", "share_of_atoms": 0.333, "formation_energy_eV_per_atom": -0.848, "structure_is_from": "the Materials Project"}], "energy_above_that_mixture_meV_per_atom": 13}, "structure": {"cell": {"a": 7.722, "c": 6.983}, "sites": [["Pb", "2c", "1/3", "2/3", 0], ["Mn", "1a", 0, 0, 0], ["I", "6k", 0.3059, 0, 0.254]], "relaxed_in": "r²SCAN+U+rVV10 (U = 1.7 eV on Mn)", "before_relaxation": {"source": "a guess, made by putting other elements into another crystal's structure, and relaxing or resizing it with learned potentials", "space_group": "P-31m", "cell": {"a": 7.816, "c": 7.612}, "sites": [["Pb", "2c", "1/3", "2/3", 0], ["Mn", "1a", 0, 0, 0], ["I", "6k", 0.3032, 0, 0.2301]]}}, "notes_on_the_results": {"notes": ["The lowest orders that were compared lie within 1 meV per magnetic atom of each other, so in this method the crystal would order only below about 10 K, if at all, unless other pairs of spins couple more strongly.", "Through its 6 I, Pb shares edges with 3 Pb and 3 Mn. Through its 6 I, Mn shares edges with 6 Pb.", "The strongest bonds, judged by their lengths, form layers, and the shortest contact between those is I–I at 4.17 Å.", "The magnetic order is undecided, since the lowest states are too close to rank with confidence.", "Occupations of the d shells' natural orbitals, out of 1 for each spin, with U = 1.7 eV on Mn: Mn, majority 1.00 × 5 and minority 0.10 × 2, 0.02 × 3.", "Its band edges weren't searched for again with spin–orbit coupling, so its gap with that may be too wide."]}, "run_times": {"relaxation_and_ground_state": ["The learned potential PET-OMat, first guess at the structure, which DFT may not use (9 atoms): 16 s on 4 vCPUs (AMD EPYC).", "r²SCAN+U+rVV10 single point, 7 runs (spin-polarised): from 19 s (9 atoms, 36 k-points, light settings) to 35 s (9 atoms, 96 k-points, light settings) on 4 vCPUs (Intel Xeon), summing to 3.3 min.", "r²SCAN+U+rVV10 single point, 5 runs (18 atoms, spin-polarised, light settings): from 8 s (32 k-points) to 21 s (48 k-points) on 16 vCPUs, summing to 67 s.", "r²SCAN+U+rVV10 relaxation, 4 runs (spin-polarised): from 9 s (9 atoms, 36 k-points, 2 steps) to 37 s (9 atoms, 3×3×3 k-mesh, 8 steps) on 16 vCPUs, summing to 80 s.", "r²SCAN+U+rVV10 single point with band energies, 3 runs (18 atoms, spin-polarised): from 24 s (12 k-points, bands at 9 k-points) to 29 s (75 k-points, bands at 20 k-points) on 16 vCPUs (Intel Xeon), summing to 81 s.", "r²SCAN+U+rVV10+SOC single point with band energies (18 atoms, 12 k-points, bands at 9 k-points): 39 s on 16 vCPUs (Intel Xeon).", "Together these used 85 vCPU-minutes."]}}